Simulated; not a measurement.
{"formula": "TlEu2Br6", "space_group": "P-31m", "property": "relaxed structure and formation energy", "method": {"name": "r²SCAN+rVV10", "program": "dft"}, "notes": ["A learned potential took the relaxation's first steps, and DFT finished it. No distortion of lower symmetry was looked for, except any that an order of spins or orbitals brings, so the crystal may be unstable against one.", "The values with spin–orbit coupling rest on a further run, with no atom moved and the spins started along c. All the others leave it out.", "The hull is built from a list of measured and predicted phases of these elements, in the same method. Most of those were relaxed by a learned potential and then loosely by DFT, which in a few left the potential's cell as it was.", "Without spin–orbit coupling, which lowers free atoms of Tl, Pb, Bi and Po, the cohesive energy is too high.", "Our list of phases has no other structure of this formula, so none was compared.", "r²SCAN can make the volume of a compound of divalent Eu 5% too small."], "caution": "Some of these results are doubtful; see the notes after them.", "structure": {"cell": {"a": 7.595, "c": 6.727}, "sites": [["Tl", "1a", 0, 0, 0], ["Eu", "2d", "1/3", "2/3", 0.5], ["Br", "6k", 0.3666, 0, 0.256]], "relaxed_in": "r²SCAN+rVV10", "before_relaxation": {"source": "a guess, made by putting other elements into another crystal's structure, and relaxing or resizing it with learned potentials", "space_group": "P-31m", "cell": {"a": 7.55, "c": 7.071}, "sites": [["Tl", "1a", 0, 0, 0], ["Eu", "2d", "1/3", "2/3", 0.5], ["Br", "6k", 0.3669, 0, 0.2629]]}}, "values": {"formation_energy_eV_per_atom": -1.859, "energy_above_hull_meV_per_atom": 16, "cohesive_energy_eV_per_atom": 3.64, "band_gap_eV": 0.0, "states_at_fermi_level_per_eV_per_atom": 0.96, "unenhanced_sommerfeld_coefficient_mJ_per_K2_per_mol_of_atoms": 2.26, "density_g_per_cm3": 4.88, "volume_Å3_per_atom": 37.34, "magnetic_order": "ferromagnetic", "kind_of_order_is_decided_in_this_method": true, "net_moment_μB_per_formula_unit": 13.0, "formation_energy_with_spin_orbit_eV_per_atom": -1.856, "band_gap_with_spin_orbit_eV": 0.0, "states_at_fermi_level_with_spin_orbit_per_eV_per_atom": 0.58, "dimensions_of_bonding": 3, "is_polar": false, "nearest_neighbours_Å": {"Eu–Br": 2.92, "Tl–Br": 3.27}, "neighbours": {"Tl": "6 Br at 3.27 Å [TlBr₆ octahedron, angles 85 to 95°]", "Eu": "6 Br at 2.92 Å [EuBr₆ octahedron, angles 83 to 95°]", "Br": "2 Eu at 2.92 Å (97° apart) and 1 Tl at 3.27 Å"}, "lowest_mixture_of_other_formulas": [{"formula": "Eu2Br5", "space_group": "P2_1/m", "share_of_atoms": 0.583, "formation_energy_eV_per_atom": -2.128, "structure_is_by_analogy": true}, {"formula": "Tl5Eu3Br12", "space_group": "P-62m", "share_of_atoms": 0.37, "formation_energy_eV_per_atom": -1.605, "structure_is_by_analogy": true}, {"formula": "Tl2Br3", "space_group": "C2/c", "share_of_atoms": 0.046, "formation_energy_eV_per_atom": -0.826, "structure_is_from": "the Materials Project"}], "energy_above_that_mixture_meV_per_atom": 16}, "notes_on_the_results": {"notes": ["The states at the Fermi level are averaged over about 0.1 eV. Its bands overlap so little that this average may be what gives it most of them, so they and the Sommerfeld coefficient are only rough.", "Through its 6 Br, Tl shares corners with 12 Eu. Through its 6 Br, Eu shares edges with 3 Eu, and corners with 6 Tl.", "The formation energy is relative to hcp Tl, distorted bcc Eu (antiferromagnetic in r²SCAN+rVV10) and solid Br₂.", "The relaxed crystal is itself among the listed phases, one built by analogy with a form of TlMn₂Br₆.", "It has no gap, as the valence and conduction bands overlap, by at least 0.03 eV. r²SCAN puts europium's filled 4f states too high, which often closes a gap, and then makes its magnetic order unreliable. In that functional the crystal's electrons nearly fill whole bands, so the real one may well be a semiconductor.", "Spin–orbit coupling's change in the states at the Fermi level is so large that it may come from a sharp peak in the density of states, and is then unreliable.", "r²SCAN+rVV10 can choose the wrong magnetic order in a metal."], "on_the_method": {"known_error": "On compounds with a large volume per atom in our tests, it missed measured formation enthalpies by 0.06 eV per atom and volumes by 1.7% on average. Its competing phases and elements may have used any of our builds. Put on one zero, their energies agreed within 0.13 meV per atom in nine of ten, but about one magnetic run in fifty ended in another state."}}, "run_times": {"relaxation_and_ground_state": ["The learned potential PET-OMat, first guess at the structure, which DFT may not use (9 atoms): 9 s on 4 vCPUs (AMD EPYC).", "r²SCAN+rVV10 single point, 5 runs (9 atoms, spin-polarised): from 13 s to 19 s (both of those: 80 k-points, light settings) on 4 vCPUs (Intel Xeon), summing to 80 s.", "r²SCAN+rVV10 single point, 10 runs (spin-polarised, light settings): from 7 s (18 atoms, 48 k-points) to 16 s (9 atoms, 4×4×4 k-mesh) on 16 vCPUs (Intel Xeon), summing to 2.0 min.", "r²SCAN+rVV10 relaxation, 5 runs (spin-polarised): from 12 s (9 atoms, 324 k-points, 2 steps) to 2.8 min (18 atoms, 192 k-points, 2 steps) on 16 vCPUs (Intel Xeon), summing to 5.2 min.", "r²SCAN+rVV10 single point with band energies, 2 runs (9 atoms, 384 k-points, spin-polarised): 28 s (bands at 9 k-points) and 33 s (bands at 95 k-points) on 16 vCPUs (Intel Xeon).", "r²SCAN+rVV10 single point with density of states (9 atoms, 80 k-points, 640-point k-mesh for the density of states, spin-polarised): 48 s on 16 vCPUs (Intel Xeon).", "r²SCAN+rVV10+SOC single point with density of states (9 atoms, 80 k-points, 640-point k-mesh for the density of states): 3.2 min on 16 vCPUs (Intel Xeon).", "Together these used 3.4 vCPU-hours."]}}